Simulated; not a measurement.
{"formula": "BaSmCuS3", "space_group": "Cmcm", "property": "infrared spectrum", "method": {"name": "r²SCAN, from the harmonic vibrations at Γ and the Born charges", "program": "our DFT code", "known_error": "In our tests of r²SCAN on 200 measured infrared and Raman lines of 41 crystals, half of the frequencies were within 1.6% and nine in ten within 7%, soft ones worst, but no intensity was compared with a measurement; none of those tests used our PAW files with 4f in the core."}, "notes": ["By symmetry, the optical modes are 5Ag + 4B1g + B2g + 5B3g, seen in Raman spectra alone; 6B1u + 6B2u + 4B3u, seen in infrared spectra alone; and 2Au, seen in neither.", "Only a few kinds of bond are examined in naming a mode's motion, so it may also stretch others.", "The lines are at their harmonic, transverse frequencies. Stability away from Γ wasn't calculated. Intensities are areas, averaged over directions and for a mole of the formula as it's written. A relative one has the largest as 100, and is null where symmetry forbids the line. Brackets give the direction of the field that is absorbed. Only the main shares of the kinetic energy are given.", "The remaining notes are on the crystal's structure and ground state.", "Sm is calculated as trivalent, with its 4f electrons held in the core, so their moment and levels are left out. Its PAW file is pslibrary's, regenerated with an added f projector that was set by agreement with VASP.", "Sm's empty 4f level may really lie below the conduction band, and narrow the gap.", "r²SCAN puts Cu's and Ag's filled d levels too high, so such a compound's gap is typically 0.6 to 1.1 eV too narrow, and can close."], "caution": "The crystal's structure or ground state is in some doubt; see the notes after the results.", "values": {"infrared_active_lines": 16, "strongest_line_cm-1": 181, "its_intensity_km_per_mol": 768, "total_intensity_km_per_mol": 2143, "highest_polar_longitudinal_frequency_cm-1": 317, "lines": [{"frequency_cm-1": 55, "symmetry": "B1u (∥ c)", "relative_intensity": 2, "raman_active": false, "kinetic_energy": "Ba 45%, Sm 37%"}, {"frequency_cm-1": 64, "symmetry": "B1g", "relative_intensity": null, "raman_active": true, "kinetic_energy": "Ba 54%, Cu 39%"}, {"frequency_cm-1": 66, "symmetry": "Au", "relative_intensity": null, "raman_active": false, "kinetic_energy": "Sm 87%"}, {"frequency_cm-1": 67, "symmetry": "B3g", "relative_intensity": null, "raman_active": true, "kinetic_energy": "Ba 91%"}, {"frequency_cm-1": 70, "symmetry": "Ag", "relative_intensity": null, "raman_active": true, "kinetic_energy": "Ba 54%, Cu 35%"}, {"frequency_cm-1": 76, "symmetry": "B3u (∥ a)", "relative_intensity": 0, "raman_active": false, "kinetic_energy": "Cu 74%, Sm 22%"}, {"frequency_cm-1": 81, "symmetry": "B1g", "relative_intensity": null, "raman_active": true, "kinetic_energy": "Cu 57%, Ba 42%"}, {"frequency_cm-1": 85, "symmetry": "B3u (∥ a)", "relative_intensity": 0, "raman_active": false, "kinetic_energy": "Ba 63%, Sm 29%"}, {"frequency_cm-1": 96, "symmetry": "B1u (∥ c)", "relative_intensity": 5, "raman_active": false, "kinetic_energy": "Sm 54%, Ba 22%"}, {"frequency_cm-1": 101, "symmetry": "B2u (∥ b)", "relative_intensity": 4, "raman_active": false, "kinetic_energy": "Cu 68%, Sm 18%"}, {"frequency_cm-1": 109, "symmetry": "B3g", "relative_intensity": null, "raman_active": true, "kinetic_energy": "Cu 78%, S 16%"}, {"frequency_cm-1": 109, "symmetry": "Ag", "relative_intensity": null, "raman_active": true, "kinetic_energy": "Cu 48%, Ba 44%"}, {"frequency_cm-1": 113, "symmetry": "B1u (∥ c)", "relative_intensity": 8, "raman_active": false, "kinetic_energy": "Sm 43%, Cu 40%, S 15%"}, {"frequency_cm-1": 118, "symmetry": "B2u (∥ b)", "relative_intensity": 14, "raman_active": false, "kinetic_energy": "Ba 63%, Sm 28%"}, {"frequency_cm-1": 137, "symmetry": "B2u (∥ b)", "relative_intensity": 0, "raman_active": false, "kinetic_energy": "Sm 87%"}, {"frequency_cm-1": 181, "symmetry": "B3u (∥ a)", "relative_intensity": 100, "raman_active": false, "kinetic_energy": "S 78%"}, {"frequency_cm-1": 188, "symmetry": "Au", "relative_intensity": null, "raman_active": false, "kinetic_energy": "S 87%"}, {"frequency_cm-1": 196, "symmetry": "B1g", "relative_intensity": null, "raman_active": true, "kinetic_energy": "S 93%", "motion": "stretches Cu–S"}, {"frequency_cm-1": 198, "symmetry": "B1u (∥ c)", "relative_intensity": 55, "raman_active": false, "kinetic_energy": "S 74%"}, {"frequency_cm-1": 213, "symmetry": "B3u (∥ a)", "relative_intensity": 2, "raman_active": false, "kinetic_energy": "S 97%", "motion": "stretches Cu–S"}, {"frequency_cm-1": 215, "symmetry": "Ag", "relative_intensity": null, "raman_active": true, "kinetic_energy": "S 84%, Cu 15%", "motion": "stretches Cu–S"}, {"frequency_cm-1": 217, "symmetry": "B2g", "relative_intensity": null, "raman_active": true, "kinetic_energy": "S 100%"}, {"frequency_cm-1": 223, "symmetry": "B2u (∥ b)", "relative_intensity": 49, "raman_active": false, "kinetic_energy": "S 70%, Sm 19%"}, {"frequency_cm-1": 225, "symmetry": "B1g", "relative_intensity": null, "raman_active": true, "kinetic_energy": "S 100%"}, {"frequency_cm-1": 227, "symmetry": "B3g", "relative_intensity": null, "raman_active": true, "kinetic_energy": "S 87%"}, {"frequency_cm-1": 232, "symmetry": "B1u (∥ c)", "relative_intensity": 10, "raman_active": false, "kinetic_energy": "S 72%, Cu 17%", "motion": "stretches Cu–S"}, {"frequency_cm-1": 255, "symmetry": "B2u (∥ b)", "relative_intensity": 3, "raman_active": false, "kinetic_energy": "S 92%"}, {"frequency_cm-1": 256, "symmetry": "Ag", "relative_intensity": null, "raman_active": true, "kinetic_energy": "S 98%"}, {"frequency_cm-1": 261, "symmetry": "B3g", "relative_intensity": null, "raman_active": true, "kinetic_energy": "S 91%", "motion": "stretches Cu–S"}, {"frequency_cm-1": 265, "symmetry": "B2u (∥ b)", "relative_intensity": 1, "raman_active": false, "kinetic_energy": "S 88%", "motion": "stretches Cu–S"}, {"frequency_cm-1": 279, "symmetry": "B1u (∥ c)", "relative_intensity": 24, "raman_active": false, "kinetic_energy": "S 92%"}, {"frequency_cm-1": 284, "symmetry": "Ag", "relative_intensity": null, "raman_active": true, "kinetic_energy": "S 99%"}, {"frequency_cm-1": 320, "symmetry": "B3g", "relative_intensity": null, "raman_active": true, "kinetic_energy": "S 100%"}]}, "structure": {"cell": {"a": 4.057, "b": 13.561, "c": 10.436}, "sites": [["Ba", "4c", 0, 0.2557, 0.25], ["Sm", "4a", 0, 0, 0], ["Cu", "4c", 0, 0.5317, 0.25], ["S", "4c", 0, 0.9331, 0.25], ["S", "8f", 0, 0.367, 0.5693]], "relaxed_in": "r²SCAN", "starting_structure": "a calculated one from the Open Quantum Materials Database"}, "ground_state": {"method": "r²SCAN", "program": "our DFT code", "energy_above_hull_meV_per_atom": 0, "magnetic_order_without_4f_moments": "none"}, "notes_on_the_results": {"notes": ["The Born charges, as means over directions and each element's atoms, are 2.92 for Ba, 3.93 for Sm, 0.33 for Cu and −2.39 for S. A line's dipole needn't follow from the mean Born charges, since their principal values run from 2.46 to 3.62 for Ba, from 2.34 to 4.92 for Sm and from −3.14 to −1.83 for S.", "The remaining notes are on the crystal's structure and ground state.", "Learned potentials relaxed some other structures of this formula and put them higher, and DFT didn't calculate them, so one may still be lower."]}, "run_times": {"this_property": ["Our DFT code, r²SCAN DFPT Γ-point phonons, permittivity and Born charges with their ground state (12 atoms, 81 k-points, 160-point k-mesh for the field's response in a reduced basis, 336-point k-mesh for the sum of the electric susceptibility): 7.0 min on 16 vCPUs (AMD EPYC)."]}}